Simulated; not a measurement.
{"formula": "Na3Sr2YbSb2As", "space_group": "Amm2", "property": "orbital make-up of the electronic states", "method": {"name": "r²SCAN+rVV10, with Löwdin's projections of the states", "program": "our DFT code", "known_error": "In our tests on 61 crystals, our DFT code and VASP agreed within 0.05 eV on a centre and 1 point on a share nine times in ten, but another choice of orbitals often changes a share by 10 to 60% of itself, and typically moves a centre by 0.1 eV, or by 0.3 for an early metal's d and 0.7 for a metal's p."}, "notes": ["Our DFT code projects the states on free atoms' orbitals, made orthogonal by Löwdin's method, and our own script averages over energy, so counts and shares are approximate.", "A shell's centre is the mean energy of the middle 80% of its filled states, over all its element's atoms, and its marks are the means around their 10% and 90% points. Its count includes its share of the bonds, so a formally empty shell has one too.", "Energies are from the valence-band top, and states are counted down to −12 eV, or −17 for Yb 5d, Sb 5s, Sb 5p, As 4s and As 4p. A shell may have gaps between its marks, so its centre is a mean and needn't be a level. Weight in a distant band can pull a mark far out, and the centre too.", "The shares of the highest filled and the lowest empty state are means over any states that are degenerate with them. Those within 0.3 eV can differ, since a flatter band nearby can outweigh that state.", "The rest of the states lies in shells that aren't named, such as most elements' outer s, or in no orbital, as between the atoms. Most metals' empty p shells aren't projected on, so their neighbours' counts and shares take in part of that weight.", "The empty d shell of Sr is projected on for the shares, and not for the counts.", "The d shells of Sr and Yb are wide enough to take in part of the neighbours' states, so their weight in the filled states can be too high.", "These states are calculated without spin–orbit coupling, which would split Sb 5p and Yb 4f, and could mix or swap the make-up of the band edges.", "The remaining notes are on the crystal's structure and ground state.", "r²SCAN binds trivalent Yb too weakly, by about 0.6 eV for each Yb atom beyond its usual error, and divalent YbCl₂ by 0.4, in our tests against measurement.", "r²SCAN puts ytterbium's filled 4f states too high, so the real gap may be much wider than r²SCAN's.", "With spin–orbit coupling a gap in r²SCAN+rVV10 is usually too narrow, so it needn't be nearer the real one than the gap without."], "values": {"filled_shells": {"Yb 5d": {"electrons_per_atom": 1.5, "centre_eV": null, "lower_mark_eV": null, "upper_mark_eV": -1.8}, "Yb 4f": {"electrons_per_atom": 13.9, "centre_eV": -0.08, "lower_mark_eV": -0.1, "upper_mark_eV": 0.0}, "Sb 5s": {"electrons_per_atom": 1.6, "centre_eV": -9.43, "lower_mark_eV": -9.7, "upper_mark_eV": -8.6}, "Sb 5p": {"electrons_per_atom": 4.6, "centre_eV": -2.52, "lower_mark_eV": -3.7, "upper_mark_eV": -1.7}, "As 4s": {"electrons_per_atom": 1.7, "centre_eV": -10.7, "lower_mark_eV": -10.8, "upper_mark_eV": -10.1}, "As 4p": {"electrons_per_atom": 4.7, "centre_eV": -2.55, "lower_mark_eV": -3.6, "upper_mark_eV": -1.9}}, "shares_within_0.3_eV_of_the_valence_band_top_percent": {"Yb 4f": 99}, "shares_within_0.3_eV_of_the_conduction_band_bottom_percent": {"Sr 4d": 48, "Yb 5d": 23, "Sb 5p": 2, "Yb 4f": 2, "As 4s": 1, "As 4p": 1, "Sb 5s": 1, "the rest": 23}, "shares_of_the_highest_filled_state_percent": {"Yb 4f": 96, "Sb 5p": 3}, "shares_of_the_lowest_empty_state_percent": {"Sr 4d": 48, "Yb 5d": 27, "Yb 4f": 4, "Sb 5s": 3, "As 4s": 1, "the rest": 17}}, "structure": {"cell": {"a": 4.687, "b": 13.68, "c": 8.057}, "sites": [["Na", "2a", 0, 0, 0], ["Na", "4d", 0, 0.1174, 0.3492], ["Sr", "4e", 0.5, 0.2026, 0.0257], ["Yb", "2b", 0.5, 0, 0.6246], ["Sb", "4d", 0, 0.16, 0.7268], ["As", "2b", 0.5, 0, 0.2449]], "relaxed_in": "r²SCAN+rVV10", "starting_structure": "a calculated one from the Open Quantum Materials Database"}, "ground_state": {"method": "r²SCAN+rVV10", "program": "our DFT code", "energy_above_hull_meV_per_atom": 61, "magnetic_order": "none"}, "notes_on_the_results": {"notes": ["Part of Yb 5d lies far down, among the s bands, which pull its lower mark down to −9.7 eV, and can pull its centre too, which comes out at −3.92 eV, so neither is given as a value.", "The remaining notes are on the crystal's structure and ground state.", "Spin–orbit coupling takes the ground state's density of states at the Fermi level from 0.00 to 1.73 per eV per atom."]}, "run_times": {"this_property": ["Our DFT code, r²SCAN+rVV10 single point with density of states, 2 runs (9 atoms, 150 k-points, 768-point k-mesh for the density of states): 65 to 90 s each on 16 vCPUs (Intel Xeon).", "Of these, the runs added for the analysis of the shells (methods run: r²SCAN+rVV10) used 17 vCPU-minutes.", "Of these, the runs added for the analysis of the band edges (methods run: r²SCAN+rVV10) used 24 vCPU-minutes.", "A calculation may also rest on runs that weren't added for it."]}}